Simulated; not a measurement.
{"formula": "Cs5InCl6", "space_group": "C2/m", "property": "relaxed structure and formation energy", "method": {"name": "r²SCAN+rVV10", "program": "dft"}, "notes": ["A learned potential took the relaxation's first steps, and DFT finished it. No distortion of lower symmetry was looked for, except any that an order of spins or orbitals brings, so the crystal may be unstable against one.", "The hull is built from a list of measured and predicted phases of these elements, in the same method. Most of those were relaxed by a learned potential and then loosely by DFT, which in a few left the potential's cell as it was.", "A label such as Cs1 counts that element's sites, in the structure's order.", "The formation energy is relative to bcc Cs, fcc In and Cl₂ molecules.", "Our list of phases has no other structure of this formula, so none was compared.", "The gap of a halide in r²SCAN+rVV10 is typically 25 to 35% too narrow, by our tests."], "structure": {"cell": {"a": 8.357, "b": 14.467, "c": 8.351, "beta": 109.53}, "sites": [["Cs", "2a", 0, 0, 0], ["Cs", "4g", 0, 0.3301, 0], ["Cs", "4h", 0, 0.1656, 0.5], ["In", "2d", 0, 0.5, 0.5], ["Cl", "4i", 0.2641, 0, 0.7441], ["Cl", "8j", 0.2387, 0.341, 0.7403]], "relaxed_in": "r²SCAN+rVV10", "before_relaxation": {"source": "a calculated one from the Alexandria database", "space_group": "C2/m", "cell": {"a": 8.543, "b": 14.799, "c": 8.536, "beta": 109.5}, "sites": [["Cs", "2a", 0, 0, 0], ["Cs", "4g", 0, 0.3329, 0], ["Cs", "4h", 0, 0.1665, 0.5], ["In", "2d", 0, 0.5, 0.5], ["Cl", "4i", 0.2625, 0, 0.7413], ["Cl", "8j", 0.2405, 0.3404, 0.7427]]}}, "values": {"formation_energy_eV_per_atom": -2.064, "energy_above_hull_meV_per_atom": 73, "cohesive_energy_eV_per_atom": 3.26, "band_gap_eV": 4.26, "gap_is_direct": true, "least_direct_gap_eV": 4.26, "density_g_per_cm3": 3.46, "volume_Å3_per_atom": 39.64, "magnetic_order": "none", "dimensions_of_bonding": 3, "is_polar": false, "nearest_neighbours_Å": {"In–Cl": 3.26, "Cs–Cl": 3.41}, "neighbours": {"Cs1": "6 Cl (4 at 3.41 and 2 at 3.55 Å) [CsCl₆ octahedron, angles 85 to 95°]", "Cs2": "6 Cl (2 at 3.41, 2 at 3.42 and 2 at 3.53 Å) [CsCl₆ octahedron, angles 85 to 93°]", "Cs3": "6 Cl at 3.43 Å [CsCl₆ octahedron, angles 85 to 92°]", "In": "6 Cl (4 at 3.26 and 2 at 3.28 Å) [InCl₆ octahedron]", "Cl1": "1 In at 3.28 Å and 5 Cs (2 at 3.42, 2 at 3.43 and 1 at 3.55 Å)", "Cl2": "1 In at 3.26 Å and 5 Cs (2 at 3.41, 2 at 3.43 and 1 at 3.53 Å)"}, "lowest_mixture_of_other_formulas": [{"formula": "CsCl", "space_group": "Pm-3m", "share_of_atoms": 0.667, "formation_energy_eV_per_atom": -2.341, "structure_is_from": "the Materials Project"}, {"formula": "Cs3InCl6", "space_group": "Pbcm", "share_of_atoms": 0.278, "formation_energy_eV_per_atom": -2.076, "structure_is_by_analogy": true}, {"formula": "In", "share_of_atoms": 0.056}], "energy_above_that_mixture_meV_per_atom": 73}, "notes_on_the_results": {"notes": ["The relaxed crystal is itself among the listed phases, one from Alexandria.", "No moments survive from a start with parallel spins.", "The band gap is direct, at the zone-boundary point k = (0, 0, 0.5). The valence bands are as high at a point near k = (0.57, 0.05, 0.08), to within 0.01 eV. Here k is in the reciprocal axes of the conventional cell."], "on_the_method": {"known_error": "On compounds with a large volume per atom in our tests, it missed measured formation enthalpies by 0.06 eV per atom and volumes by 1.7% on average. Its competing phases and elements may have used any of our builds. Put on one zero, their energies agreed within 0.13 meV per atom in nine of ten, but about one magnetic run in fifty ended in another state."}}, "run_times": {"relaxation_and_ground_state": ["The learned potential PET-MAD, first guess at the structure, which DFT may not use (12 atoms): 10 s on 4 vCPUs (AMD EPYC).", "r²SCAN+rVV10 single point (12 atoms, 3×3×3 k-mesh, spin-polarised): 26 s on 4 vCPUs (Intel Xeon).", "r²SCAN+rVV10 relaxation, 2 runs (12 atoms): 9 s (3×3×3 k-mesh, 6 steps) and 11 s (100 k-points, 2 steps) on 16 vCPUs (Intel Xeon).", "r²SCAN+rVV10 single point with band energies, 3 runs (12 atoms, 3×3×3 k-mesh): from 6 s (bands at 17 k-points) to 16 s (bands at 43 k-points) on 16 vCPUs (Intel Xeon), summing to 36 s.", "Together these used 17 vCPU-minutes."]}}